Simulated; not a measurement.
{"step": "Si3H8* + Cl* → SiH3SiH2SiH2* + HCl*", "face": "Mo₃Si(110)", "about": "Part of a network of reactions for the thermal atomic layer deposition of Mo3Si on itself. The slab was cut from the crystal at rev-vdW-DF2's lattice (a = 4.891 Å), and is 6.7 Å thick, with its lowest 44% of atoms held and Si outermost. In rev-vdW-DF2 it had the lowest surface energy of 15 endings of 5 low-index faces that aren't polar, each in its smallest cell, at chemical potentials midway between those of the film's equilibria with its two neighbouring solids. In rev-vdW-DF2's tests of this slab with Cl, CO and an adatom, a finer k-mesh than the energies' moved an energy of adsorption by up to 0.008 eV (0.5%), a wider cell (where the site was the same) by 0.005 eV (0.3%), and more held layers by 0.05 eV (3.1%), where the percentages are of those energies' mean size.", "method": "Plane-wave PAW DFT in our DFT code. rev-vdW-DF2 made the structures and vibrations, from starts that learned potentials proposed, and r²SCAN+rVV10, optB88-vdW and RPBE are single points on those structures. optB88-vdW is close kin to rev-vdW-DF2, so their agreement shows little, and RPBE has no dispersion, so it binds large fragments too weakly. A star marks what is adsorbed. Each fragment is alone in its cell on a clean face, where a film that grows is crowded and rough. Energies are electronic, with no zero-point energy unless they say so. The slab is Mo48Si24, with its lowest 32 atoms held, in a cell of 1.35 nm² by 25 Å, with a dipole correction. Its k-mesh is 2×2 shifted for structures and 3×3 shifted for energies, which are extrapolated from a Gaussian smearing of 0.2 eV. Each energy had a search for lower electronic states. rev-vdW-DF2's also tested for a magnet, and the other methods have spin only where it found one. Wavenumbers are with the slab held still, so by the reduced mass the stretch of a bond to one of its atoms is too low, by up to about half where that atom is much the lighter. Reactants and products are each at their lowest found, and apart, from runs that aren't among those timed here. For a metal complex that any cycle doses, a whole silane, H2, O2, O3 and N2O, that is only among the forms in which it lands from the gas. Atoms count as bonded within 1.22 times the sum of their covalent radii plus 0.1 Å, and hollows of different stacking aren't told apart.", "search": "The learned potential PET-MAD began 18 scans and 40 guesses with the bonds half made, and refined the lowest, which it also tried at 24 other places. Another learned potential climbed from 32 copies of the lowest tops. DFT tried 2 of the lowest paths, and a lower one may exist. Moves between sites and conformers are taken to be faster than the step. One calculator jumped between all these structures, which is the likely cause of any warning on its trajectory's energy.", "known_errors": ["Against 15 barriers of small molecules on Ru, Rh, Ir and NiAl, derived from measurements (three are those of functionals that match molecular beams, one of them RPBE), the mean absolute error was 0.41 eV (46% of the mean size) in rev-vdW-DF2, 0.50 (55%) in r²SCAN+rVV10, 0.35 (39%) in optB88-vdW and 0.16 (18%) in RPBE. On average rev-vdW-DF2 put the 7 from the gas 0.56 eV (77%) too low, the 5 splittings on the surface 0.29 eV (31%) too low and the 3 recombinations 0.28 eV (22%) too high. In rev-vdW-DF2, 29 differences between them of over 0.2 eV (0.87 on average) were 58% off, and 86% had the right sign. So rev-vdW-DF2 missed our pass mark (0.2 eV and 25%, with differences under 50% off and 85% right in sign). RPBE met it. Trends between faces are barely tested. No measured case had a halogen, a precursor or a large ligand, or was on Mo or a silicide.", "A random 162 steps were searched again on PET-MAD alone, about three times as hard and from another seed. In rev-vdW-DF2 its top was over 0.1 eV lower (about 14% of a typical barrier) in 24, and that much higher in 11. Only 10 of the lower ones were converged saddles that lead to the products, and those were at most 0.5 eV lower.", "As a test of the program alone, VASP made r²SCAN+rVV10 single points on the same structures for 1099 steps of smaller fragments without spin. Its barriers differed from our DFT code's by a mean 0.004 eV (0.6% of their mean size), and by at most 0.03."], "outcome": "The top is a saddle that was converged on DFT's forces, with a negative curvature along its mode. DFT relaxations from its two sides gave the structures before and after it. Those could stop at 0.05 eV/Å, so either may be a shelf and no true minimum. DFT also followed that first stretch, and its top lies 0.51 eV lower in rev-vdW-DF2.", "top_above_the_reactants_eV": {"rev-vdW-DF2": 1.14, "r²SCAN+rVV10": 1.17, "optB88-vdW": 1.22, "RPBE": 1.21, "range": "0.08 eV, 7% of their mean size (0.08 eV without RPBE)"}, "reaction_energy_eV": {"rev-vdW-DF2": 0.81, "r²SCAN+rVV10": 0.76, "optB88-vdW": 0.88, "RPBE": 0.67, "range": "0.21 eV, 27% of their mean size (0.12 eV without RPBE)", "signs": "agree"}, "rates": {"about": "By transition-state theory, at kT/h over the highest in free energy of the top and the two sides, with no tunnelling, diffusion or count of equivalent paths. Where two fragments meet, a constant is per site, and is to be multiplied by both coverages. The adsorbate's atoms vibrate harmonically on a rigid slab, with imaginary modes and those under 50 cm⁻¹ raised to that, which understates the entropy of what is loosely bound.", "°C": [200, 300, 400], "forward": {"rev-vdW-DF2_zero_point_change_to_the_top_eV": -0.13, "rev-vdW-DF2_prefactor_over_the_top_at_300_°C_per_s": "3.4e+12", "log10_rate_constant_per_s": {"rev-vdW-DF2": [1.7, 3.6, 5.0], "r²SCAN+rVV10": [1.4, 3.4, 4.8], "optB88-vdW": [0.9, 3.0, 4.5], "RPBE": [0.9, 3.0, 4.5], "range": [0.8, 0.6, 0.5], "range_without_RPBE": [0.8, 0.6, 0.5]}}, "backward": {"rev-vdW-DF2_zero_point_change_to_the_top_eV": -0.12, "rev-vdW-DF2_prefactor_over_the_top_at_300_°C_per_s": "1.8e+11", "log10_rate_constant_per_s": {"rev-vdW-DF2": [8.9, 9.3, 9.6], "r²SCAN+rVV10": [8.1, 8.6, 9.0], "optB88-vdW": [8.9, 9.3, 9.6], "RPBE": [6.7, 7.5, 8.0], "range": [2.2, 1.8, 1.6], "range_without_RPBE": [0.8, 0.7, 0.6]}}}, "in_rev-vdW-DF2": {"apart": {"Si3H8*": "Si to 1 Mo; H to 1 Mo (×3); Si to 2 Mo and 2 Si", "Cl*": "Cl to 1 Mo and 1 Si", "HCl*": "no bond to the slab", "SiH3SiH2SiH2*": "Si to 2 Mo and 1 Si; H to 1 Mo (×2); Si to 2 Mo and 2 Si"}, "along_the_path": {"before": {"eV_against_the_top_on_the_structures_mesh": -0.61, "parting_Si8–H10_Å": 1.63, "forming_H10–Cl12_Å": 2.86, "bonded": "Si to 2 Mo and 1 Si; H to 1 Mo (×3); Si to 1 Si; Si to 1 Mo and 1 Si; H to 1 Si; Cl to 1 Mo"}, "top": {"eV_against_the_top_on_the_structures_mesh": 0.0, "parting_Si8–H10_Å": 2.05, "forming_H10–Cl12_Å": 1.58, "bonded": "Si to 2 Mo and 1 Si; H to 1 Mo (×3); Si to 1 Mo and 1 Si; Cl to 1 Mo"}, "after": {"eV_against_the_top_on_the_structures_mesh": -0.1, "parting_Si8–H10_Å": 2.66, "forming_H10–Cl12_Å": 1.33, "bonded": "Si to 2 Mo and 1 Si; H to 1 Mo (×3); Si to 1 Mo and 1 Si; Cl to 1 Mo"}}, "at_the_top": {"bonds_to_the_slab_Å": {"Si1–Si(s)": [2.56], "Si1–Mo(s)": [2.6, 2.71], "H3–Mo(s)": [1.82], "H4–Mo(s)": [1.85], "Si8–Si(s)": [2.36], "Si8–Mo(s)": [2.86], "H9–Mo(s)": [1.88], "Cl12–Mo(s)": [2.6]}, "own_bonds_Å": {"Si1–H2": 1.5, "Si1–H3": 1.7, "Si1–H4": 1.72, "Si1–Si5": 2.46, "Si5–H6": 1.51, "Si5–H7": 1.5, "Si5–Si8": 2.42, "Si8–H9": 1.68, "Si8–H11": 1.5, "H10–Cl12": 1.58}, "bader_charge_e": -0.76, "bader_charges_e": {"Si1": 1.36, "Si5": 1.28, "Si8": 0.99, "Cl12": -0.45}, "work_function_eV": {"clean": 4.7, "with_it": 4.76}, "d_band_centre_of_the_bonded_atoms_when_clean_eV": -0.28, "largest_move_of_a_slab_atom_Å": 0.25, "wavenumbers_cm-1": "771i 75 89 102 135 149 175 180 221 242 268 322 336 385 411 513 535 572 578 631 635 670 696 708 859 871 1077 1130 1164 1395 1408 1538 2057 2065 2075 2108", "structure_Å": "Si1 0.00 0.00 1.69; H2 1.00 0.23 2.79; H3 0.78 -1.45 1.27; H4 -0.39 1.66 1.49; Si5 -1.81 -1.31 2.72; H6 -1.22 -1.71 4.05; H7 -3.06 -0.53 3.03; Si8 -2.54 -3.46 1.88; H9 -4.10 -3.20 1.31; H10 -0.99 -4.80 1.88; H11 -3.03 -4.25 3.06; Cl12 0.02 -6.00 2.08; Mo(s) 0.67 -1.18 -0.53; Mo(s) -0.18 1.77 -0.34; Si(s) -1.79 -0.32 -0.10; Mo(s) -4.11 -3.68 -0.50; Si(s) -1.72 -4.60 -0.01; Mo(s) -0.09 -6.57 -0.46"}}, "run_times": ["a search for a fragment's poses with the learned potential PET-MAD (83 atoms): 602 s on 16 vCPUs (AMD EPYC).", "a search for a step's saddles with the learned potential PET-MAD (84 atoms): 1,300 s on 16 vCPUs (AMD EPYC).", "rev-vdW-DF2 search for a saddle and its ends in our DFT code, with the learned potential PET-MAD choosing the steps, 2 runs (84 atoms): 595 to 1,365 s each on 16 vCPUs (AMD EPYC).", "rev-vdW-DF2 relaxation of a slab in our DFT code (72 atoms): 31 s on 16 vCPUs (AMD EPYC).", "rev-vdW-DF2 single point on a slab in our DFT code, with a search for lower electronic states, 3 runs (72 to 84 atoms): 15 to 406 s each on 16 vCPUs (AMD EPYC).", "r²SCAN+rVV10 single point on a slab in our DFT code, with a search for lower electronic states, 2 runs (72 to 84 atoms): 108 to 151 s each on 16 vCPUs (AMD EPYC).", "optB88-vdW single point on a slab in our DFT code, with a search for lower electronic states, 2 runs (72 to 84 atoms): 43 to 76 s each on 16 vCPUs (AMD EPYC).", "RPBE single point on a slab in our DFT code, with a search for lower electronic states, 2 runs (72 to 84 atoms): 35 to 55 s each on 16 vCPUs (AMD EPYC).", "searches for saddles and their ends with a learned potential, and not DFT (84 atoms): 29 s on one shared H100.", "rev-vdW-DF2 force constants of an adsorbate by finite differences in our DFT code, 2 runs (84 atoms): 555 to 602 s each on 16 vCPUs (AMD EPYC)."]}